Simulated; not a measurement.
{"formula": "Ti2CoRhSb2", "space_group": "Pm", "property": "orbital make-up of the electronic states", "method": {"name": "r²SCAN, with Löwdin's projections of the states", "program": "our DFT code", "known_error": "In our tests on 61 crystals, our DFT code and VASP agreed within 0.05 eV on a centre and 1 point on a share nine times in ten, but another choice of orbitals often changes a share by 10 to 60% of itself, and typically moves a centre by 0.1 eV, or by 0.3 for an early metal's d and 0.7 for a metal's p."}, "notes": ["Our DFT code projects the states on free atoms' orbitals, made orthogonal by Löwdin's method, and our own script averages over energy, so counts and shares are approximate.", "A shell's centre is the mean energy of the middle 80% of its filled states, over all its element's atoms, and its marks are the means around their 10% and 90% points. Its count includes its share of the bonds, so a formally empty shell has one too.", "Energies are from the valence-band top, and states are counted down to −12 eV, or −17 for Ti 3d, Sb 5s and Sb 5p. A shell may have gaps between its marks, so its centre is a mean and needn't be a level. Weight in a distant band can pull a mark far out, and the centre too.", "The shares of the highest filled and the lowest empty state are means over any states that are degenerate with them. Those within 0.3 eV can differ, since a flatter band nearby can outweigh that state.", "The rest of the states lies in shells that aren't named, such as most elements' outer s, or in no orbital, as between the atoms. Most metals' empty p shells aren't projected on, so their neighbours' counts and shares take in part of that weight.", "These states are calculated without spin–orbit coupling, which would split Sb 5p.", "The remaining notes are on the crystal's structure and ground state.", "r²SCAN puts the magnetic metals Cr, Fe and Co too low in energy beside many of their compounds, so one that has been made can seem unstable, most of all where that element is among its competing phases."], "caution": "The crystal's structure or ground state is in some doubt; see the notes after the results.", "structure": {"cell": {"a": 7.336, "b": 4.224, "c": 14.042, "beta": 99.83}, "sites": [["Ti", "1a", 0, 0, 0], ["Ti", "1a", 0.2436, 0, 0.7512], ["Ti", "1a", 0.492, 0, 0.5024], ["Ti", "1a", 0.7458, 0, 0.2432], ["Ti", "1b", 0.0031, 0.5, 0.5034], ["Ti", "1b", 0.2449, 0.5, 0.2435], ["Ti", "1b", 0.4998, 0.5, 0.0028], ["Ti", "1b", 0.7563, 0.5, 0.7546], ["Co", "1a", 0.1854, 0, 0.5651], ["Co", "1a", 0.6863, 0, 0.0624], ["Co", "1a", 0.9398, 0, 0.8156], ["Co", "1b", 0.1857, 0.5, 0.0611], ["Rh", "1a", 0.4317, 0, 0.3087], ["Rh", "1b", 0.4362, 0.5, 0.8147], ["Rh", "1b", 0.6861, 0.5, 0.5661], ["Rh", "1b", 0.9354, 0.5, 0.3092], ["Sb", "1a", 0.1234, 0, 0.3808], ["Sb", "1a", 0.3706, 0, 0.1181], ["Sb", "1a", 0.6344, 0, 0.8791], ["Sb", "1a", 0.8828, 0, 0.6307], ["Sb", "1b", 0.1179, 0.5, 0.878], ["Sb", "1b", 0.3641, 0.5, 0.6248], ["Sb", "1b", 0.6231, 0.5, 0.3758], ["Sb", "1b", 0.8721, 0.5, 0.1183]], "relaxed_in": "r²SCAN", "starting_structure": "a calculated one from the Open Quantum Materials Database"}, "values": {"filled_shells": {"Ti 3d": {"electrons_per_atom": 2.9, "centre_eV": -1.76, "lower_mark_eV": -4.7, "upper_mark_eV": -0.4}, "Co 3d": {"electrons_per_atom": 8.1, "centre_eV": -1.65, "lower_mark_eV": -3.2, "upper_mark_eV": -0.8}, "Rh 4d": {"electrons_per_atom": 8.4, "centre_eV": -3.01, "lower_mark_eV": -4.7, "upper_mark_eV": -1.5}, "Sb 5s": {"electrons_per_atom": 1.5, "centre_eV": -10.16, "lower_mark_eV": -10.9, "upper_mark_eV": -6.9}, "Sb 5p": {"electrons_per_atom": 3.7, "centre_eV": -3.6, "lower_mark_eV": -5.4, "upper_mark_eV": -0.9}}, "shares_within_0.3_eV_of_the_valence_band_top_percent": {"Ti 3d": 71, "Sb 5p": 12, "Co 3d": 6, "Rh 4d": 4, "the rest": 6}, "shares_within_0.3_eV_of_the_conduction_band_bottom_percent": {"Ti 3d": 56, "Co 3d": 26, "Sb 5p": 9, "Rh 4d": 7, "the rest": 2}, "shares_of_the_highest_filled_state_percent": {"Ti 3d": 78, "Sb 5p": 9, "Co 3d": 4, "Rh 4d": 3, "the rest": 6}, "shares_of_the_lowest_empty_state_percent": {"Ti 3d": 43, "Co 3d": 36, "Sb 5p": 10, "Rh 4d": 9, "the rest": 2}}, "ground_state": {"method": "r²SCAN", "program": "our DFT code", "energy_above_hull_meV_per_atom": 13, "magnetic_order": "none"}, "notes_on_the_results": {"notes": ["The remaining notes are on the crystal's structure and ground state.", "Without spin–orbit coupling, a narrow gap in r²SCAN of a compound of Sb, Te, Hg or Tl can be too wide as well as too narrow."]}, "run_times": {"this_property": ["Our DFT code, r²SCAN single point with density of states (24 atoms, 84 k-points, 416-point k-mesh for the density of states): 3.6 min on 16 vCPUs (AMD EPYC)."]}}